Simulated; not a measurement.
{"formula": "YAuSe2", "space_group": "Pmn2_1", "property": "refractive index and optical absorption", "method": {"name": "r²SCAN+rVV10 by independent particles, moved to HSE06's gap, without excitons, local fields, phonons or spin–orbit coupling", "program": "dft", "known_error": "In our tests on 54 crystals with direct gaps over 1.2 eV, it missed the refractive index measured below the gap by 3% on average, while Abbe numbers were about a quarter too high, and absorption near the edge was often only half the measured."}, "notes": ["If p, d or f levels of Au form a band edge, spin–orbit coupling mixes them, which can shrink the spread between polarisations.", "The onsets share the error of HSE06's gap. In our tests on 150 semiconductors to which it gave 1 to 4 eV, HSE06 missed the measured gap by 0.3 eV on average, and was up to about 1 eV too narrow in ionic ones.", "Coordinates of k are in the reciprocal axes of the conventional cell.", "The remaining notes are on the crystal's structure and ground state.", "The gap in r²SCAN+rVV10 is typically 20 to 30% too narrow, by our tests.", "With spin–orbit coupling a gap in r²SCAN+rVV10 is usually too narrow, so it needn't be nearer the real one than the gap without."], "caution": "Some of these results are doubtful; see the notes after them.", "structure": {"cell": {"a": 4.243, "b": 7.33, "c": 6.412}, "sites": [["Y", "2a", 0, 0.2481, 0], ["Au", "2a", 0, 0.7626, 0.058], ["Se", "2a", 0, 0.5361, 0.3348], ["Se", "2a", 0, 0.9348, 0.7292]], "relaxed_in": "r²SCAN+rVV10", "starting_structure": "a calculated one from the Alexandria database"}, "values": {"refractive_index_at_long_wavelengths": 2.87, "electronic_permittivity": 8.23, "refractive_index_at_589_nm": 3.33, "refractive_index_at_589_nm_by_polarisation": {"along a": 3.15, "along b": 3.66, "along c": 3.17}, "birefringence_at_long_wavelengths": 0.243, "birefringence_at_589_nm": 0.505, "abbe_number": null, "onset_of_direct_absorption_at_1_per_μm_eV": 2.17, "onset_above_band_gap_eV": 0.34, "onset_of_direct_absorption_at_10_per_μm_eV": 2.63, "direct_absorption_at_589_nm_per_μm": 0, "efficiency_of_an_ideal_solar_cell_0.5_μm_thick_by_direct_absorption_percent": 15.5}, "ground_state": {"method": "r²SCAN+rVV10", "program": "dft", "energy_above_hull_meV_per_atom": 68, "magnetic_order": "none"}, "notes_on_the_results": {"notes": ["Every transition is moved up by 0.51 eV, which makes the least direct gap 2.16 eV, as in HSE06. The band gap in HSE06 is 1.83 eV, and without phonons nothing is absorbed between the two.", "The transition across r²SCAN+rVV10's least direct gap, at a point near k = (0.48, 0.5, 0), is allowed: its Kane energy 2|p|²/m is 3.07 eV, as a mean over polarisations (1.4 along a, 7.4 along b and 0.41 along c). That is summed over the 2 transitions within about 0.03 eV of the lowest. Another strong transition lies only 0.06 eV higher, and isn't counted.", "Some polarisation reaches 1 per μm at 2.16 eV, and at 2.31 eV all of them do, a spread of 0.15 eV. By axis, it is first reached at 2.18 eV along a, 2.16 eV along b and 2.31 eV along c.", "Up to 9 eV, the mean ε₂, smoothed, has a peak of 13 at 4.3 eV.", "The mean index rises by 0.2737 from 656 to 486 nm, for an Abbe number of 8.6, which doesn't count, since the crystal absorbs at or near those wavelengths.", "Sunlight (AM1.5G) offers 18.9 mA/cm² above the band gap of 1.83 eV, of which a film 500 nm thick on a mirror, with no reflection at its front, absorbs 11.1 by direct transitions. With only the radiative loss of a perfect absorber with that gap, a film's efficiency would be 15.5%. With so indirect a gap a real film also absorbs with a phonon's help, as silicon does, and could be far more efficient.", "Spin–orbit coupling, which is left out, narrows the least direct gap by 0.26 eV, and may move the onsets by as much. The absorption at 589 nm could then be much stronger."]}, "run_times": {"this_property": ["HSE06 single point with band energies (8 atoms, 108 k-points, bands at 9 k-points): 68 s on 16 vCPUs (AMD EPYC).", "r²SCAN+rVV10 single point with independent-particle optics, 2 runs (8 atoms, 90 k-points): 33 s (1 k-point for the optics, 25 empty bands) and 5.6 min (47 empty bands) on 4 vCPUs (AMD EPYC).", "Together these used 43 vCPU-minutes."]}}